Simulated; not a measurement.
{"formula": "CrNi15Al4", "space_group": "P4/mmm", "property": "magnetocrystalline anisotropy and orbital moments", "method": {"name": "r²SCAN with spin–orbit coupling, in the projected form, by second variation, summed by tetrahedra", "program": "dft", "known_error": "On 20 ferromagnetic metals in our tests, given their measured structures and orders, it had the measured easy direction for 16 and the anisotropy constant within a factor of two for 10, but another order can reverse its sign. r²SCAN has no unique form for spins that can tilt. On 60 random magnets with small cells, in the DFT code but with smearing, older PAW data and coarser k-meshes, the spin–orbit part in its multicollinear form, which we trust less, differed from the projected form's by a median of 21%, and had the other sign for 6. In the projected form, second variation came within 10% of self-consistent runs for 56 of the 58 of those that had both."}, "notes": ["The anisotropy is for 0 K, and includes the dipolar energy. We haven't tested the orbital moments against measurements.", "An element's sites are numbered as they come in the structure.", "The remaining notes are on the crystal's structure and ground state.", "r²SCAN puts the magnetic metals Cr, Fe and Co too low in energy beside many of their compounds, so one that has been made can seem unstable, most of all where that element is among its competing phases.", "r²SCAN can give a metal moments that are too large, or that the real one lacks, and can choose the wrong order."], "caution": "Some of these results are doubtful; see the notes after them.", "values": {"anisotropy_constant_MJ_per_m3": -0.077, "anisotropy_energy_meV_per_magnetic_atom": -0.11, "easy_plane_at_right_angles_to": "c", "direction_is_clear_of_the_k_point_error": true, "spin_magnetisation_T": 0.09, "orbital_moments_μB": {"spins along c": {"Cr": 0.002, "Ni1": 0.021, "Ni2": 0.022, "Ni3": 0.015, "Ni4": 0.018, "Ni5": 0.023, "Ni6": 0.02}, "spins along a": {"Cr": -0.003, "Ni1": 0.015, "Ni2": 0.02, "Ni3": 0.022, "Ni4": 0.022, "Ni5": 0.02, "Ni6": 0.019}}}, "structure": {"cell": {"a": 3.524, "c": 17.619}, "sites": [["Cr", "1a", 0, 0, 0], ["Ni", "1c", 0.5, 0.5, 0], ["Ni", "2e", 0, 0.5, 0.5], ["Ni", "2h", 0.5, 0.5, 0.1994], ["Ni", "2h", 0.5, 0.5, 0.3995], ["Ni", "4i", 0, 0.5, 0.0992], ["Ni", "4i", 0, 0.5, 0.2998], ["Al", "2g", 0, 0, 0.2008], ["Al", "2g", 0, 0, 0.4001]], "relaxed_in": "r²SCAN", "starting_structure": "a calculated one from the Materials Project"}, "ground_state": {"method": "r²SCAN", "program": "dft", "energy_above_hull_meV_per_atom": 2, "magnetic_order": "ferrimagnetic"}, "notes_on_the_results": {"notes": ["Spin–orbit coupling is added to the collinear state by second variation. In r²SCAN the spin moments within atomic spheres are Cr −2.30, Ni1 0.09, Ni2 0.37, Ni3 0.32, Ni4 0.38, Ni5 0.26, Ni6 0.36, Al2 −0.03 μB. The magnetic atoms are taken to be those of Cr.", "The spins lie in the plane at right angles to c. Along c they cost 0.105 meV per magnetic atom more, so K = −0.077 MJ/m³, to within about 0.017 from the k-points and how they are summed.", "In meV per magnetic atom, the energy along a less that along c is made of −0.004 from spin–orbit coupling in second variation with smearing, −0.046 from removing the smearing and −0.055 from the dipolar fields between the atoms (without a sample's shape). Half the change in each element's spin–orbit energy is Cr −0.024, Ni +0.023, Al −0.001. That splits what two elements cause together equally between them, and would add up to the first part if second order were exact. The shares leave out what removing the smearing adds, so they are at best a rough guide to which element causes the anisotropy.", "Orbital moments are means over a site's atoms, projected on orthogonalised (Löwdin) atomic orbitals, in second variation, and positive where parallel to the atom's spin.", "The anisotropy field 2|K|/M would be 2.27 T, but no field, magnetic hardness or energy product is given as a value where μ₀M is under 0.2 T.", "The elements' parts nearly cancel, so second variation may be far off a self-consistent result.", "The dipolar part is summed over the spin density of the run without spin–orbit coupling. It leaves out each atom's field on itself, taking an atom to be all the points that lie nearest to it.", "In its projected form, r²SCAN sees the spin density only along the direction that is being tested, so a tilt of the spins away from that direction has no exchange field.", "The finest k-mesh has 2,904 points. The directions' energies are summed on it by tetrahedra, which have no smearing but converge more slowly with the k-mesh. The density, the spin and orbital moments and the elements' shares have a Gaussian smearing of 0.1 eV. The PAW data and the cutoff, of 528 eV, are the defaults of the DFT code."]}, "run_times": {"this_property": ["r²SCAN single point (20 atoms, 363 k-points, spin-polarised): 66 s on 8 vCPUs (Intel Xeon).", "NumPy and SciPy, dipolar sum over the spin density: 14 s on 8 vCPUs (Intel Xeon).", "r²SCAN single point with force-theorem magnetic anisotropy, continued from the converged state (20 atoms, 363 k-points, 2,904-point k-mesh for the non-self-consistent bands, spin-polarised): 15 min on 8 vCPUs (Intel Xeon).", "Together these used 2.2 vCPU-hours."]}}